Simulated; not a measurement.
{"formula": "Na3Sr2F7", "space_group": "I4/mmm", "property": "spin–orbit splittings at the band edges", "method": {"name": "r²SCAN with spin–orbit coupling", "program": "dft", "known_error": "In our tests on 11 semiconductors with no atom heavier than tellurium, r²SCAN's split-off energies were typically 5% under the measured ones (in Carrier and Wei, arXiv:cond-mat/0403409), while its gaps are usually too narrow, and its spin splittings have had only one test against measurement (Sakano et al., arXiv:1205.3005)."}, "notes": ["The bands, and so the gap, were made self-consistent with spin–orbit coupling, with no atom moved.", "The crystal has an inversion, which with time reversal keeps every level twofold, so no band's spins are split.", "Coordinates of k are in the reciprocal axes of the conventional cell.", "The remaining notes are on the crystal's structure and ground state.", "The gap of a halide in r²SCAN is typically 25 to 35% too narrow, by our tests."], "structure": {"cell": {"a": 4.691, "c": 21.413}, "sites": [["Na", "2a", 0, 0, 0], ["Na", "4e", 0, 0, 0.1848], ["Sr", "4e", 0, 0, 0.3894], ["F", "2b", 0, 0, 0.5], ["F", "4e", 0, 0, 0.282], ["F", "8g", 0, 0.5, 0.1064]], "relaxed_in": "r²SCAN", "starting_structure": "a guess, made by putting other elements into a known structure and scaling its cell"}, "values": {"r²SCAN_gap_without_the_coupling_eV": 4.85, "r²SCAN_gap_with_the_coupling_eV": 4.85, "valence_top_at": "zone-boundary point k = (0.5, 0.5, 0)", "conduction_bottom_at": "Γ", "valence_spin_splitting_meV": 0, "valence_spin_splitting_coefficient_α_eV_Å": 0, "conduction_spin_splitting_meV": 0, "conduction_spin_splitting_coefficient_α_eV_Å": 0}, "ground_state": {"method": "r²SCAN", "program": "dft", "energy_above_hull_meV_per_atom": 349, "magnetic_order": "none"}, "notes_on_the_results": {"notes": ["Without the coupling, neither edge is a threefold level that lies clear of the other bands, so no split-off energy is given."]}, "run_times": {"this_property": ["r²SCAN+SOC single point with band energies (12 atoms, 75 k-points, with a search for the band edges over many further k-points): 9 s on 16 vCPUs (Intel Xeon)."]}}